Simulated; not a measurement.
{"material": "amorphous SiO₂/largely crystalline HfO₂ with an oxide layer of 75% Al and 25% Ce", "family": "dipole layers between amorphous silica and largely crystalline hafnia", "design": {"dopant": "Al", "codopant": "Ce", "share": 25}, "added_cations_1e14_per_cm2": {"Al": 5.44, "Ce": 1.81}, "method": "Learned potentials made this structure. NEP89 quenched the two films, and PET-MAD relaxed them, and then, with every mass set to 25 u, melted the middle of the stack at 5000 K, held it at 3200 K for 4.5 ps, cooled it to 1400 K in 9 ps and then to 100 K, and relaxed it. r²SCAN at 500 eV (PAW, Γ point, dipole correction) then relaxed it for up to 12 steps, towards 0.12 eV/Å. Atoms tagged 0 stayed where the potentials put them, and those tagged 2 moved as one body. The undoped stacks' and crystalline oxides' values were calculated beforehand in the DFT code, with the same PAW files. A threshold shift is the vacuum step of a blank, which is the same stack with a layer of HfO₂, less this stack's.", "check_against_measurements": "This method missed its check: for six elements, differences between mean shifts were 0.32 V off, where 0.25 was allowed and predicting no change gives 0.44. That supports a large change's direction, and not its size. The other quantities are unchecked. Measured with Al alone, in other stacks: +40 mV for each 10¹⁴/cm² (Suarez-Segovia et al., IEEE Electron Device Letters), and +0.12 V for 0.56 nm of its oxide (Zheng et al., IEEE Transactions on Electron Devices, 2022). No measured shift was compared for Ce.", "limits": "There is no silicon channel, gate metal or fixed charge, and the layer was put at the interface by hand. The potentials have no explicit long-range electrostatics. PET-MAD's energies favour large dipoles more than r²SCAN's do, so it probably exaggerates differences between layers. The slab's free faces can set its gap. The melt's height is fixed by an assumed volume for each oxide, which the added thickness mostly repeats.", "note": "This is one small glass. Its step scatters from glass to glass by 0.6 to 1.2 V, depending on the layer, so only the mean of many is a prediction. A state's shares are as the DFT code divides it among the atoms, and another division would give other shares.", "zero_of_the_shifts": "The blank only adds HfO₂ to HfO₂, which should shift nothing, yet its vacuum step lies 0.26 ± 0.05 V from that of the stack with no layer, for an unknown cause. So the zero of these shifts is unsure by about that much, and those from the blank were mostly more negative than the measured ones. This layer's mean shift is negative from the blank and positive from the stack with no layer, so the calculation doesn't show which way it moves a threshold.", "threshold_shift_of_all_cells_V": {"mean": -0.021, "standard_error": 0.073, "cells": 122, "mean_from_the_stack_with_no_layer": 0.248}, "r2SCAN": {"vacuum_step_hafnia_less_silica_eV": -0.733, "slab_gap_eV": 0.925, "highest_filled_state_shares": {"Si": 0.0, "O": 0.96, "Hf": 0.04, "Al": 0.0, "Ce": 0.0}, "lowest_empty_state_shares": {"Si": 0.0, "O": 0.03, "Hf": 0.0, "Al": 0.0, "Ce": 0.97}, "threshold_shift_V": -0.81, "largest_force_left_eV_per_angstrom": 0.084, "dopants": {"Al": {"effective_coordination_number": 4.33, "oxygen_bond_angstrom": 1.811, "share_of_its_oxygens_on_Si": 0.35, "share_of_its_oxygens_on_Hf": 0.65}, "Ce": {"effective_coordination_number": 4.45, "oxygen_bond_angstrom": 2.211, "share_of_its_oxygens_on_Si": 0.2, "share_of_its_oxygens_on_Hf": 0.8}}, "Si_O_Si_bridges": 41, "oxygens_on_one_Si": 14, "O_O_bonds": 0}, "structure_from_the_learned_potentials": {"cell_angstrom": [10.5, 10.5, 29.0], "elements": "Si O Si Si Si O O O O Si O O Si O O O O O Si O O Si O O Si Si O Si O Si O O O O Si O O Si O Si O O O Si Si O Si Si Si O Si O O O Si O O O O O O O O Si O O O O O Si O O Hf O Hf O O O O O O Hf O O O Hf Hf O Hf O O Hf Hf Hf O O Hf O Hf O O Hf Hf Hf O Hf O O O Hf O O Hf Hf Hf O O O O O O Hf O O Hf O O O O O O O O O O Hf O O Hf Hf O O O O O O Al O Al O O O O O Al O Ce Al Al O Al O Ce O O", "tags": "000010011100010000011100110110011101101110000110110000111001101111001000221212122212212122222111211121122122221122122121122111222221111112111111111111111111111111111", "positions_angstrom": [[8.664, 9.329, 6.482], [10.185, 8.838, 6.421], [7.684, 6.596, 6.335], [7.259, 2.282, 8.761], [8.08, 8.365, 11.944], [2.057, 10.131, 6.403], [5.978, 1.662, 7.967], [2.47, 5.606, 11.138], [6.695, 8.284, 12.853], [2.743, 2.354, 9.364], [9.453, 3.037, 5.488], [3.985, 9.291, 7.878], [4.941, 5.082, 6.508], [10.063, 9.909, 10.03], [10.035, 4.465, 7.737], [1.264, 8.725, 8.467], [8.048, 9.364, 8.002], [1.68, 3.224, 8.535], [7.469, 8.053, 8.802], [5.22, 7.712, 15.143], [3.604, 7.372, 9.8], [2.296, 9.902, 12.462], [6.226, 5.941, 5.992], [8.746, 0.332, 5.872], [5.222, 4.328, 9.432], [3.88, 6.363, 11.054], [8.416, 2.32, 7.646], [9.038, 0.473, 10.715], [4.134, 3.143, 9.588], [5.539, 1.998, 6.422], [4.389, 0.881, 6.151], [0.592, 5.809, 12.829], [0.553, 7.5, 10.684], [7.79, 1.22, 9.923], [3.386, 0.126, 7.193], [2.07, 2.026, 10.783], [0.296, 4.972, 10.136], [2.026, 5.938, 6.356], [8.206, 10.06, 11.84], [4.729, 6.638, 16.356], [6.727, 3.672, 9.396], [6.88, 1.986, 5.499], [7.811, 8.13, 5.734], [4.512, 8.522, 9.18], [0.859, 4.606, 8.651], [9.937, 1.663, 11.286], [0.911, 1.939, 11.937], [1.22, 8.806, 6.845], [0.909, 6.024, 11.229], [5.085, 5.321, 10.694], [9.922, 4.499, 6.108], [8.8, 5.603, 5.713], [1.813, 5.718, 7.957], [5.887, 7.891, 8.661], [1.179, 8.809, 14.801], [0.77, 3.171, 12.884], [6.753, 8.476, 17.297], [4.932, 5.23, 8.112], [3.539, 5.602, 5.89], [2.106, 9.576, 10.873], [1.339, 0.645, 12.799], [0.9, 5.006, 5.592], [4.966, 9.624, 10.369], [0.878, 8.926, 10.01], [7.889, 7.963, 10.37], [5.111, 0.414, 17.274], [4.967, 3.49, 6.198], [1.839, 7.519, 6.103], [1.792, 8.635, 13.314], [8.409, 1.913, 6.075], [7.998, 6.759, 7.95], [3.024, 1.074, 8.436], [6.13, 5.276, 21.986], [7.241, 3.526, 21.695], [7.437, 5.221, 15.556], [9.962, 0.023, 21.498], [0.279, 10.316, 17.655], [7.572, 1.777, 23.509], [0.656, 8.514, 19.733], [4.763, 1.773, 23.461], [9.962, 3.519, 21.494], [3.465, 0.023, 23.084], [0.822, 3.86, 17.61], [1.993, 0.022, 21.692], [7.243, 0.028, 21.696], [2.22, 5.441, 16.968], [0.878, 1.773, 21.975], [3.387, 2.11, 19.287], [0.88, 8.773, 21.977], [2.321, 8.774, 23.507], [2.32, 1.776, 23.5], [8.717, 3.523, 23.082], [0.879, 5.272, 21.976], [8.036, 4.158, 19.07], [5.868, 8.931, 19.84], [8.309, 10.417, 16.237], [6.13, 8.777, 21.984], [3.504, 7.254, 17.271], [7.289, 7.776, 19.01], [8.767, 6.187, 19.124], [4.714, 0.026, 21.501], [4.872, 3.503, 19.363], [1.68, 3.378, 19.306], [8.717, 0.025, 23.084], [7.574, 5.274, 23.512], [9.712, 0.315, 19.365], [10.015, 1.774, 23.454], [4.764, 5.275, 23.46], [1.992, 7.023, 21.694], [6.127, 1.776, 21.985], [6.392, 3.392, 18.043], [5.882, 1.752, 19.912], [3.466, 7.022, 23.086], [3.463, 3.523, 23.084], [4.714, 0.135, 19.314], [9.96, 7.022, 21.494], [4.763, 8.773, 23.457], [1.284, 4.538, 15.354], [2.32, 5.273, 23.506], [2.371, 9.38, 15.868], [4.055, 2.023, 15.128], [8.719, 7.024, 23.085], [7.573, 8.78, 23.511], [3.066, 9.67, 18.96], [7.195, 8.881, 15.496], [0.824, 5.199, 19.935], [4.712, 7.024, 21.501], [10.015, 5.271, 23.451], [4.712, 3.523, 21.502], [1.992, 3.525, 21.689], [10.015, 8.768, 23.453], [3.909, 5.345, 15.77], [8.169, 7.173, 15.102], [3.273, 4.558, 18.523], [3.316, 4.254, 13.325], [4.212, 0.162, 15.465], [6.344, 5.073, 19.853], [7.242, 7.027, 21.701], [1.761, 8.746, 17.948], [4.917, 3.491, 14.012], [8.561, 9.171, 19.303], [0.98, 6.822, 17.89], [0.699, 1.708, 19.872], [0.036, 9.924, 14.838], [6.119, 5.39, 13.933], [9.207, 7.59, 12.723], [5.561, 7.014, 13.491], [0.566, 7.366, 15.166], [10.029, 0.422, 16.115], [6.0, 10.366, 14.64], [4.268, 7.125, 12.387], [6.129, 6.033, 16.959], [8.591, 1.944, 18.84], [3.757, 10.249, 13.116], [10.492, 6.767, 19.504], [5.522, 2.167, 12.588], [5.679, 0.186, 12.091], [10.206, 3.853, 16.099], [1.62, 4.467, 13.615], [8.595, 4.246, 17.134], [9.81, 6.602, 14.111], [9.335, 4.971, 14.837], [7.338, 1.885, 16.766], [6.702, 3.284, 15.279], [9.729, 2.135, 15.98]]}, "structure_after_r2SCAN": {"cell_angstrom": [10.5, 10.5, 29.0], "elements": "Si O Si Si Si O O O O Si O O Si O O O O O Si O O Si O O Si Si O Si O Si O O O O Si O O Si O Si O O O Si Si O Si Si Si O Si O O O Si O O O O O O O O Si O O O O O Si O O Hf O Hf O O O O O O Hf O O O Hf Hf O Hf O O Hf Hf Hf O O Hf O Hf O O Hf Hf Hf O Hf O O O Hf O O Hf Hf Hf O O O O O O Hf O O Hf O O O O O O O O O O Hf O O Hf Hf O O O O O O Al O Al O O O O O Al O Ce Al Al O Al O Ce O O", "tags": "000010011100010000011100110110011101101110000110110000111001101111001000221212122212212122222111211121122122221122122121122111222221111112111111111111111111111111111", "positions_angstrom": [[8.664, 9.329, 6.482], [10.185, 8.838, 6.421], [7.684, 6.596, 6.335], [7.259, 2.282, 8.761], [8.066, 8.384, 11.926], [2.057, 10.131, 6.403], [5.978, 1.662, 7.967], [2.408, 5.626, 11.045], [6.686, 8.265, 12.833], [2.749, 2.357, 9.35], [9.453, 3.037, 5.488], [3.985, 9.291, 7.878], [4.941, 5.082, 6.508], [10.017, 9.916, 9.993], [10.035, 4.465, 7.737], [1.264, 8.725, 8.467], [8.048, 9.364, 8.002], [1.68, 3.224, 8.535], [7.469, 8.053, 8.802], [5.109, 7.611, 14.96], [3.579, 7.359, 9.72], [2.261, 9.899, 12.339], [6.226, 5.941, 5.992], [8.746, 0.332, 5.872], [5.222, 4.323, 9.424], [3.828, 6.359, 10.978], [8.416, 2.32, 7.646], [9.011, 0.478, 10.693], [4.145, 3.13, 9.577], [5.539, 1.998, 6.422], [4.389, 0.881, 6.151], [0.532, 5.815, 12.753], [0.48, 7.519, 10.64], [7.745, 1.204, 9.92], [3.386, 0.126, 7.193], [2.081, 2.012, 10.764], [0.24, 4.973, 10.107], [2.026, 5.938, 6.356], [8.192, 10.071, 11.832], [4.659, 6.568, 16.187], [6.731, 3.673, 9.396], [6.88, 1.986, 5.499], [7.811, 8.13, 5.734], [4.512, 8.522, 9.18], [0.859, 4.606, 8.651], [9.908, 1.689, 11.21], [0.886, 1.928, 11.872], [1.22, 8.806, 6.845], [0.85, 6.046, 11.169], [5.053, 5.32, 10.677], [9.922, 4.499, 6.108], [8.8, 5.603, 5.713], [1.813, 5.718, 7.957], [5.887, 7.891, 8.661], [1.123, 8.784, 14.594], [0.761, 3.164, 12.812], [6.449, 8.615, 16.995], [4.932, 5.23, 8.112], [3.539, 5.602, 5.89], [2.09, 9.6, 10.757], [1.265, 0.605, 12.705], [0.9, 5.006, 5.592], [4.955, 9.614, 10.362], [0.831, 8.938, 9.975], [7.879, 7.967, 10.366], [4.935, 0.429, 17.053], [4.967, 3.49, 6.198], [1.839, 7.519, 6.103], [1.787, 8.584, 13.135], [8.409, 1.913, 6.075], [7.998, 6.759, 7.95], [3.024, 1.074, 8.436], [5.871, 5.129, 21.682], [6.983, 3.379, 21.392], [7.404, 5.157, 15.452], [9.704, -0.123, 21.194], [0.13, 10.16, 17.336], [7.313, 1.63, 23.206], [0.379, 8.446, 19.43], [4.504, 1.626, 23.158], [9.703, 3.372, 21.19], [3.207, -0.124, 22.781], [0.746, 3.703, 17.345], [1.734, -0.124, 21.389], [6.984, -0.119, 21.392], [2.148, 5.331, 16.812], [0.619, 1.626, 21.671], [3.196, 1.952, 18.999], [0.621, 8.626, 21.674], [2.062, 8.627, 23.204], [2.062, 1.629, 23.197], [8.459, 3.376, 22.779], [0.621, 5.125, 21.672], [7.868, 4.101, 18.898], [5.622, 8.778, 19.531], [8.214, 10.349, 15.913], [5.872, 8.63, 21.68], [3.364, 7.151, 17.013], [6.951, 7.631, 18.594], [8.52, 6.08, 18.823], [4.455, -0.121, 21.198], [4.698, 3.348, 19.082], [1.493, 3.199, 19.069], [8.458, -0.121, 22.781], [7.315, 5.127, 23.208], [9.545, 0.022, 19.07], [9.756, 1.627, 23.15], [4.505, 5.128, 23.156], [1.733, 6.876, 21.39], [5.868, 1.63, 21.681], [6.283, 3.318, 17.808], [5.687, 1.609, 19.615], [3.207, 6.875, 22.782], [3.205, 3.376, 22.781], [4.488, 0.007, 19.037], [9.702, 6.875, 21.19], [4.505, 8.626, 23.154], [1.226, 4.533, 15.176], [2.062, 5.126, 23.202], [2.292, 9.396, 15.644], [3.897, 2.054, 14.959], [8.461, 6.877, 22.782], [7.315, 8.633, 23.207], [2.851, 9.523, 18.682], [7.076, 8.842, 15.233], [0.515, 5.031, 19.638], [4.454, 6.877, 21.197], [9.757, 5.124, 23.147], [4.454, 3.377, 21.198], [1.734, 3.378, 21.385], [9.757, 8.622, 23.15], [3.974, 5.16, 15.687], [8.135, 7.121, 15.06], [3.104, 4.453, 18.383], [3.293, 4.369, 13.178], [4.061, 0.187, 15.277], [6.13, 4.955, 19.583], [6.983, 6.88, 21.397], [1.572, 8.61, 17.649], [4.825, 3.545, 13.954], [8.313, 8.968, 18.916], [0.849, 6.672, 17.697], [0.465, 1.559, 19.569], [-0.059, 9.851, 14.546], [6.109, 5.373, 13.804], [9.194, 7.62, 12.702], [5.513, 6.962, 13.347], [0.551, 7.357, 15.061], [9.921, 0.344, 15.822], [5.865, 10.368, 14.445], [4.219, 7.172, 12.276], [6.095, 6.113, 16.895], [8.406, 1.648, 18.486], [3.697, 10.305, 12.976], [10.245, 6.648, 19.234], [5.464, 2.226, 12.499], [5.651, 0.26, 12.043], [10.14, 3.75, 15.882], [1.598, 4.495, 13.467], [8.514, 4.095, 16.962], [9.748, 6.588, 14.065], [9.265, 4.924, 14.693], [7.258, 1.785, 16.584], [6.631, 3.257, 15.125], [9.643, 2.054, 15.692]]}, "run_times": ["melt and quench of 2 cells with the learned potential PET-MAD, 64 runs (165 atoms): 2,062 to 5,563 s each on 4 vCPUs (AMD EPYC, Intel Xeon).", "r²SCAN relaxation, 128 runs (165 atoms): 349 to 7,947 s each on 16 vCPUs (AMD EPYC, Intel Xeon).", "HSE06 single point, 4 runs (165 atoms): 695 to 924 s each on 16 vCPUs (AMD EPYC)."]}